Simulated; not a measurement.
{"formula": "Sr2Pt3AgGa4", "space_group": "P-4m2", "property": "optical response and colour of a metal", "method": {"name": "r²SCAN", "program": "dft", "known_error": "In our tests on 21 metals, its reflectance near 633 nm missed the measured one by 4 percentage points in the median, but by 19 to 28 in copper, TiN and AuAl₂, and in an earlier test by 38 in VN."}, "notes": ["The spectrum is that of independent particles, without local fields or spin–orbit coupling. The free electrons' damping isn't calculated, but taken as 0.1 eV. The transitions between bands are smeared by 0.1 eV, and their lifetimes, which would smooth peaks and dips, are left out.", "A reflectance is a flat surface's at normal incidence, and the colour is that of its mirror reflection in daylight. They and ε are means over polarisations. The film is free-standing and has that mean ε, and the sunlight is AM1.5G. The sphere is far smaller than the wavelength, and a value for a range is a mean over photon energy.", "The lowest plasmon is taken as the first energy at which ε₁ rises through zero with an ε₂ under 2, or under 5 if that zero is sharp. The strongest peak of energy loss can lie far higher. Over 8 eV ε₁ often grazes zero, so the plasmon can be many eV wide, and another zero could have counted. Its energy hasn't been tested against measurement."], "structure": {"cell": {"a": 4.459, "c": 10.161}, "sites": [["Sr", "2g", 0, 0.5, 0.2513], ["Pt", "1a", 0, 0, 0], ["Pt", "2g", 0, 0.5, 0.625], ["Ag", "1b", 0.5, 0.5, 0], ["Ga", "1c", 0.5, 0.5, 0.5], ["Ga", "1d", 0, 0, 0.5], ["Ga", "2g", 0, 0.5, 0.8719]], "relaxed_in": "r²SCAN", "starting_structure": "a calculated one from the Alexandria database"}, "values": {"unscreened_plasma_energy_of_free_electrons_eV": 4.46, "least_unscreened_plasma_energy_over_polarisations_eV": 3.29, "polarisation_of_plasmon_and_onset": "across c", "lowest_plasmon_eV": 12.28, "interband_onset_eV": null, "reflectance_percent": {"450 nm": 61, "550 nm": 61, "633 nm": 65, "650 nm": 65}, "permittivity_at_633_nm": {"ε1": -10, "ε2": 15}, "interband_ε2": {"0.5 eV": 90, "0.75 eV": 64, "1 eV": 34, "1.25 eV": 29, "1.5 eV": 18, "2 eV": 14, "3 eV": 5.8, "5 eV": 4.7}, "plasmonic_quality_−ε1/ε2_at_633_nm": 0.7, "colour_CIELAB": {"L*": 83, "a*": 0, "b*": 2, "C*": 2}, "sunlight_absorbed_by_an_opaque_piece_percent": 32, "daylight_through_a_10_nm_film_percent": 32, "width_of_hyperbolic_range_eV": 0.0, "absorption_of_a_small_sphere_in_water_um2_per_um3": {"400 to 700 nm": 28, "700 to 1350 nm": 4.9}, "mean_interband_ε2_from_800_to_2500_nm": 44}, "ground_state": {"method": "r²SCAN", "program": "dft", "energy_above_hull_meV_per_atom": 8, "magnetic_order": "none"}, "notes_on_the_results": {"notes": ["The free electrons' plasma energy is 4.46 eV (4.9 across c and 3.3 along c). The plasmon is given for light polarised across c, where the crystal conducts best. That polarisation's ε₁ first rises through zero at 4.44 eV, but with an ε₂ of 4.3 that is too damped to count as a plasmon. With such a loss a zero counts only if its width is under a fifth of its energy, and this one's width is 2.22 eV. The lowest zero that is sharp, or has little loss, is the plasmon at 12.28 eV.", "For light polarised across c, the ε₂ of the transitions between bands is already over 1 at 0.3 eV, the lowest energy that is looked at, so no onset is given. A clear window, in which it stays under 1 just above the plasmon, is looked for only where the plasmon lies under 5 eV.", "At 633 nm, by axis, ε is −7.9 + 14i across c and −15 + 17i along c. Depending on the polarisation, it reflects 62% across c and 72% along c, a contrast of 10 points.", "Between 0.5 and 5 eV, a small sphere of it in water absorbs with its most prominent peak at 4.08 eV, where its cross-section for each volume is 74 μm² per μm³ and ε is −1.4 + 4.9i for the polarisation that absorbs most. The sphere's plasmon needs ε₁ near −3.5 and a small ε₂.", "From 5.53 eV to 6.28 eV, ε₁ is negative for one polarisation and positive for another, and that is the widest of several such stretches. But to count as hyperbolic it has to be larger in size than ε₂ in both, and no such range is 0.05 eV wide. Within that stretch it comes nearest at 5.96 eV, where ε is 0.34 + 4.8i across c and −0.30 + 4.6i along c."]}, "run_times": {"this_property": ["r²SCAN single point with independent-particle optics (10 atoms, 294 k-points, 147-point k-mesh for the optics, 161 bands, k·p interpolation between the k-points): 2.1 min on 4 vCPUs (AMD EPYC)."]}}